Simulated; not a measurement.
{"title": "Au dissolved in β-W", "series": ["Au in elemental metals, on the host's site", "Guests in β-W, on the host's site"], "method": "Plane-wave PAW DFT in our DFT code, in a neutral periodic cell of the ideal crystal, of fixed size, at 0 K, with no zero-point energy or spin–orbit coupling. The learned potential PET-OMat-S 1.0 proposed starting structures, and gives none of the values. r²SCAN relaxed them with quicker settings: a 2×2×2 k-mesh, a smearing of 0.2 eV, coarser grids, larger cores for a host's late metals, and plane waves that fade out around 390 eV. r²SCAN's energies are single points at those structures, on a 5×5×5 mesh (interpolated from a coarser one) with that cutoff at 450 eV and a search for lower electronic and magnetic states, and are extrapolated from a smearing of 0.1 eV to none. PBEsol, RPBE and optB86b-vdW gave single points on the coarse mesh, with spin only where r²SCAN has moments and with those structures stretched to each one's own lattice, and take r²SCAN's correction for the mesh.", "definitions": "A solution energy is that of putting one guest atom in the crystal, and is positive where that costs energy. The guest comes from face-centred cubic Au. A removed host atom joins the host. A relaxation volume is by how much the defect would swell a free crystal, from the cell's pressure. The strain energy is roughly what that swelling would take off the solution energy, and hasn't been taken off. A route's highest saddle includes the making of any vacancy, and so is its activation energy in equilibrium, along its easiest direction. Routes and sites that aren't listed aren't compared, and may be lower.", "known_errors": "These solution energies haven't been checked against measurements. In metals, solutes' activation energies by vacancies were on average 6% off the measured ones, and their differences 74%. That misses our mark for the differences. In tests, a final mesh 1.6 times as dense moved 9 solution energies by 0.03 eV on average (0.9% of their size, and 0.06 eV at most). Cells of twice the size moved 15 solution energies by 0.05 eV on average (1.4% of their size, and 0.19 eV at most). VASP in our DFT code's place moved 9 solution energies by 0.01 eV on average (0.3% of their size, and 0.03 eV at most).", "host": {"name": "β-W", "structure": "A15 (the β phase)", "space_group": "Pm-3n (223)", "r²SCAN lattice constants, Å": [5.054, 5.054, 5.054], "r²SCAN bulk modulus, GPa": 314, "supercell": "128 sites, at least 14.29 Å from their images"}, "sites": {"on the W site": {"solution energy, eV": {"r²SCAN": 1.31, "PBEsol": 1.04, "RPBE": 1.28, "optB86b-vdW": 1.14}, "agreement": "r²SCAN, PBEsol, RPBE and optB86b-vdW put it from 1.04 to 1.31 eV, a spread of 21% of r²SCAN's value.", "in r²SCAN": {"guest's nearest atoms' distances, Å": {"W": [2.84, 2.84, 2.84, 2.84, 2.84, 2.84, 2.84, 2.84, 2.84, 2.84, 2.84, 2.84]}, "guest's Bader charge, e": -1.35, "guest's Bader volume, Å³": 19.1, "guest's moment, μB": 0.0, "relaxation volume, Å³": -0.5, "those distances in the perfect crystal, Å": {"W": [2.83, 2.83, 2.83, 2.83, 2.83, 2.83, 2.83, 2.83, 2.83, 2.83, 2.83, 2.83]}, "guest's distance from the site, Å": 0.0, "largest move of a host atom, Å": 0.02, "strain energy of the fixed cell, eV": 0.0, "atoms around the guest (x y z from it, Å)": "W -2.54 -1.27 0.00; W -2.54 1.27 0.00; W 0.00 -2.54 -1.27; W 2.54 -1.27 0.00; W 0.00 -2.54 1.27; W -1.27 0.00 -2.54; W 2.54 1.27 0.00; W 0.00 2.54 -1.27; W 0.00 2.54 1.27; W 1.27 0.00 -2.54; W -1.27 0.00 2.54; W 1.27 0.00 2.54", "each Wyckoff site's energy over the lowest, with the quicker settings, eV": [["2a", 0.0], ["6c", 1.01]]}}}, "compared": {"each route's highest saddle over the guest on its lowest site, eV": {"by vacancies": {"r²SCAN": 6.73, "PBEsol": 6.66, "RPBE": 6.2, "optB86b-vdW": 6.4}}}, "run_times": ["r²SCAN relaxation of the perfect supercell, in our DFT code (128 atoms): 149 s on 16 vCPUs (AMD EPYC).", "r²SCAN single points at the full cutoff, on the fine mesh with a search for lower electronic states, and on the coarse mesh, in our DFT code (128 atoms): 1,072 s on 16 vCPUs (AMD EPYC).", "single points in PBEsol, RPBE, optB86b-vdW, in our DFT code (128 atoms): 197 s on 8 vCPUs (AMD EPYC).", "relaxations of a reference crystal or molecule in each functional, in our DFT code, 6 runs (1 to 8 atoms): 5 to 18 s each on 8 vCPUs (AMD EPYC, Intel Xeon).", "a search for single sites' forms with the learned potential PET-OMat-S 1.0, which only proposes structures (128 atoms): 95 s on 4 vCPUs (Intel Xeon).", "r²SCAN relaxations of one site, in our DFT code (128 atoms): 480 s on 8 vCPUs (AMD EPYC 9755).", "r²SCAN single points at the full cutoff, on the fine mesh with a search for lower electronic states, and on the coarse mesh, in our DFT code (128 atoms): 48 s on one H100.", "single points in PBEsol, RPBE, optB86b-vdW, in our DFT code (128 atoms): 11 s on one H100."]}